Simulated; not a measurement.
{"formula": "Rb4CuZn3F12", "space_group": "I4/mmm", "property": "relaxed structure and formation energy", "method": {"name": "r²SCAN+U (U = 3 eV on Cu)", "program": "dft", "known_error": "On oxides, oxysalts and halides of mono- and divalent Cu in our tests, each left out of the fit of its elements' energies, it missed measured formation enthalpies by 0.02 eV per atom on average. Its competing phases and elements may have used any of our builds. Put on one zero, their energies agreed within 0.13 meV per atom in nine of ten, but about one magnetic run in fifty ended in another state."}, "notes": ["A learned potential took the relaxation's first steps, and DFT finished it. No distortion of lower symmetry was looked for, except any that an order of spins or orbitals brings, so the crystal may be unstable against one.", "The hull is built from a list of measured and predicted phases of these elements, in the same method. Most of those were relaxed by a learned potential and then loosely by DFT, which in a few left the potential's cell as it was.", "The energies of the metals with a U, and of O₂, F₂ and Cl₂, each have a shift that is fitted to measured formation enthalpies.", "A label such as Zn1 counts that element's sites, in the structure's order.", "The formation energy is relative to bcc Rb, Cu's fitted energy, hcp Zn and F₂'s fitted energy.", "Our list of phases has no other structure of this formula, so none was compared.", "In our tests on five chlorides and bromides, the gap in r²SCAN with a U was up to 1.5 eV too narrow. We have tested no fluoride, whose gap may be several eV too narrow.", "r²SCAN+U can choose the wrong magnetic order, or give one to a crystal that really has none.", "With a U, an order of the d orbitals can distort a crystal far more than it really does."], "caution": "Some of these results are doubtful; see the notes after them.", "structure": {"cell": {"a": 8.259, "c": 8.132}, "sites": [["Rb", "8f", 0.25, 0.25, 0.25], ["Cu", "2a", 0, 0, 0], ["Zn", "2b", 0, 0, 0.5], ["Zn", "4c", 0, 0.5, 0], ["F", "4d", 0, 0.5, 0.25], ["F", "4e", 0, 0, 0.2358], ["F", "8i", 0.2564, 0, 0], ["F", "8j", 0.2555, 0.5, 0]], "relaxed_in": "r²SCAN+U (U = 3 eV on Cu)", "before_relaxation": {"source": "a calculated one from the Alexandria database", "space_group": "Im-3m", "cell": {"a": 8.358}, "sites": [["Rb", "8c", 0.25, 0.25, 0.25], ["Cu", "2a", 0, 0, 0], ["Zn", "6b", 0, 0.5, 0.5], ["F", "12d", 0.25, 0, 0.5], ["F", "12e", 0.2503, 0, 0]]}}, "values": {"formation_energy_eV_per_atom": -2.716, "energy_above_hull_meV_per_atom": 8, "band_gap_eV": 2.26, "density_g_per_cm3": 4.97, "volume_Å3_per_atom": 13.87, "magnetic_order": "ferromagnetic", "kind_of_order_is_decided_in_this_method": false, "net_moment_μB_per_formula_unit": 1.0, "dimensions_of_bonding": 3, "is_polar": false, "nearest_neighbours_Å": {"Cu–F": 1.92, "Zn–F": 2.01, "Rb–F": 2.9}, "neighbours": {"Rb": "12 F (8 at 2.90 and 4 at 2.92 Å) [RbF₁₂ cuboctahedron]", "Cu": "6 F (2 at 1.92 and 4 at 2.12 Å) [CuF₆ octahedron, uneven bonds]", "Zn1 and Zn2": "6 F at 2.01 to 2.15 Å [ZnF₆ octahedron]", "F1 and F4": "2 Zn at 2.02 to 2.11 Å (180° apart) and 4 Rb at 2.90 to 2.92 Å", "F2 and F3": "1 Cu at 1.92 to 2.12 Å, 1 Zn at 2.01 to 2.15 Å (Cu–F–Zn 180°) and 4 Rb at 2.90 to 2.92 Å"}, "shortest_distances_of_other_pairs_Å": {"Rb–Cu": 3.56, "Rb–Zn": 3.56}, "lowest_mixture_of_other_formulas": [{"formula": "RbZnF3", "space_group": "Pm-3m", "share_of_atoms": 0.75, "formation_energy_eV_per_atom": -2.83, "structure_is_by_analogy": true}, {"formula": "RbCuF3", "space_group": "I4/mcm", "share_of_atoms": 0.25, "formation_energy_eV_per_atom": -2.406, "structure_is_from": "the Materials Project"}], "energy_above_that_mixture_meV_per_atom": 8}, "notes_on_the_results": {"notes": ["Another state ties with parallel spins, which are shown by convention.", "The crystal's relaxation began in space group Im-3m with 20 atoms in the primitive cell, and didn't keep that symmetry.", "Through its 6 F, Cu shares corners with 6 Zn. Through its 6 F, each Zn shares corners with 2 Cu and 4 Zn (Zn–F–Zn 180°). That count leaves out Rb.", "The magnetic order is undecided, since the lowest states are too close to rank with confidence. The spins lie 7.1 Å or more apart and hardly couple, so they would be paramagnetic at all but the lowest temperatures.", "The gap depends on the order: in r²SCAN+U and on the same k-points, another state, with opposed spins and no net moment, has a gap that is 0.11 eV wider.", "Occupations of the d shells' natural orbitals, out of 1 for each spin, with U = 3 eV on Cu: Cu, majority 1.00 × 3, 0.99 × 2 and minority 1.00 × 3, 0.99, 0.19.", "The electrons with a U may settle in several states, and this is the lowest that a search found in this cell. The orbitals with a U have less symmetry than the starting structure, and the atoms were free to follow.", "Whether the band gap is direct is left open, since the calculated cell is nearly 4 copies of a smaller one, whose bands it folds together."]}, "run_times": {"relaxation_and_ground_state": ["The learned potential PET-MAD, first guess at the structure, which DFT may not use (20 atoms): 12 s on 4 vCPUs (AMD EPYC).", "r²SCAN+U single point (20 atoms, 32 k-points, spin-polarised): 39 s on 4 vCPUs (Intel Xeon).", "r²SCAN+U search for the lowest filling of the orbitals, 3 runs (20 atoms, 2×2×2 k-mesh, spin-polarised, light settings): 12 to 80 s each on 4 vCPUs (Intel Xeon), summing to 2.4 min.", "r²SCAN+U single point, 12 runs: from 9 s (20 atoms, 3×3×3 k-mesh, light settings) to 45 s (40 atoms, 16 k-points, spin-polarised, light settings) on 4 vCPUs (Intel Xeon), summing to 4.8 min.", "r²SCAN+U single point (40 atoms, 16 k-points, spin-polarised, light settings): 16 s on 16 vCPUs (Intel Xeon).", "r²SCAN+U relaxation (20 atoms, 32 k-points, spin-polarised, 6 steps): 74 s on 4 vCPUs (Intel Xeon).", "r²SCAN+U relaxation, 5 runs (spin-polarised): from 17 s (20 atoms, 32 k-points, 7 steps) to 66 s (40 atoms, 108 k-points, 2 steps) on 16 vCPUs (Intel Xeon), summing to 2.7 min.", "r²SCAN+U single point with band energies, 2 runs (20 atoms, 6×6×6 k-mesh, spin-polarised): 18 s (bands at 9 k-points) and 26 s (bands at 38 k-points) on 16 vCPUs (Intel Xeon).", "Together these used 96 vCPU-minutes."]}}